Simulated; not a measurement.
{"formula": "CaSn(BO3)2", "space_group": "R-3", "property": "point defect", "of": {"defect": "Al on Sn's site"}, "method": {"name": "HSE06 supercell at one k-point, with the atoms held where r²SCAN left them after a search in PBEsol, and corrected for its size", "program": "VASP 6.6.1, with our DFT code for the band gap and the permittivities, and pydefect 0.10.1 for the correction", "known_error": "Only two deep acceptors' levels were checked, which were 0.06 and 0.13 eV deeper than measured; it binds localised holes less deeply than our study in r²SCAN, by up to 2 eV in the widest gaps."}, "notes": ["Charges from +1 to −1 were calculated, in a supercell of 80 atoms whose images lie 9.7 Å apart. There, at one mean-value k-point, away from Γ, VASP relaxed eight defect structures with PBEsol, and then, with r²SCAN, the best at each charge that the defect held. A relaxation stops, often at its first step in the second functional, once it is predicted to gain under 4 meV more in the first or 8 meV in the second, and that gain is counted. One that runs out of steps may have up to 50 meV left. The size correction (after Kumagai and Oba) uses a static permittivity of 7.6 to 9.0 by axis.", "Only the nearest neighbours are listed, so longer bonds may be left out.", "The remaining notes are on the crystal's structure and ground state.", "The gap in r²SCAN is typically 20 to 30% too narrow, by our tests."], "caution": "Some of these results are doubtful; see the notes after them.", "structure": {"cell": {"a": 4.868, "c": 16.104}, "sites": [["Ca", "3a", 0, 0, 0], ["Sn", "3b", 0, 0, 0.5], ["B", "6c", 0, 0, 0.2396], ["O", "18f", 0.0292, 0.7331, 0.2419]], "relaxed_in": "r²SCAN", "starting_structure": "a measured one from the Crystallography Open Database"}, "values": {"host_band_gap_eV": 5.88, "stable_charges": [0, -1], "further_charges_may_be_stable": true, "transition_levels": [{"charges": "0/-1", "above_valence_band_eV": 0.97, "below_conduction_band_eV": 4.91}]}, "ground_state": {"method": "r²SCAN", "program": "our DFT code", "energy_above_hull_meV_per_atom": 0, "magnetic_order": "none"}, "notes_on_the_results": {"notes": ["VASP then ran HSE06 on two of the defect's structures and on the perfect cell, with the atoms held. Those are the states that were stable in r²SCAN or might become so, and the hybrid hasn't tested any other charge. The valence-band top is the perfect cell's highest level, moved by r²SCAN's step from its k-point to the true top, and the gap of 5.9 eV is HSE06's by our DFT code. These values leave out spin–orbit coupling, which hardly changes the ground state's gap.", "As the Fermi level rises through the gap, the defect's charge goes from 0 to −1. (0/−1) lies 0.97 eV above the valence-band top and 4.91 eV below the conduction-band bottom. No positive state was found to be stable in the gap (but no starting structure put a second hole into the first one's distortion).", "Counting from the valence-band top, the study from r²SCAN's energies, in the same gap, has (0/−1) at 1.79 eV. That study's energy at a charge of 0 isn't plain r²SCAN's, whose self-interaction tends to spread a carrier. The trapped hole's energy is taken from its orbital, as calculated in the same structure without that carrier.", "At a charge of −1, it has 6 O at 1.94 Å, where Sn had 6 O at 2.06 Å. At a charge of 0, with one unpaired electron and 73% of the atoms' spin on one O, it has 6 O at 1.85 to 2.21 Å, where Sn had 6 O at 2.06 Å.", "With self-interaction taken out, the study in r²SCAN traps a hole 1.79 eV from the valence-band top, at a charge of 0. Methods can differ by half an eV or more on such a carrier, even on one structure.", "HSE06 often makes so wide a gap too narrow, by a few tenths of an eV or, in the widest, by over 2 eV, so levels may lie further from one edge or both than is given, and one just inside the true gap may be missed."]}, "run_times": {"this_property": ["Our DFT code, r²SCAN single point (10 atoms, 98 k-points): 6 s on 4 vCPUs (AMD EPYC).", "Our DFT code, HSE06 single point (10 atoms, 4×4×4 k-mesh): 11 s on 16 vCPUs (AMD EPYC).", "Our DFT code, r²SCAN single point with band energies (10 atoms, 196 k-points, bands at 4 k-points): 8 s on 4 vCPUs (AMD EPYC).", "Our DFT code, r²SCAN DFPT Γ-point phonons, permittivity and Born charges with their ground state (10 atoms, 98 k-points, further k-points of its own for the field's response): 12 s on 16 vCPUs (AMD EPYC).", "pydefect, finite-size charge corrections, 14 runs: 2 to 3 s each on 4 vCPUs, summing to 33 s.", "Its runs, timed or not, include those on the perfect crystal, and the semilocal search for the defect's structures."]}}